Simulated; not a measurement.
{"material": "amorphous Ta₆₂Cu₃₈", "nominal_atomic_percent": {"Cu": 38.0, "Ta": 62.0}, "how_its_cells_were_made": "The learned potential PET-MAD-S 1.6 cooled 6 melts of about 100 atoms (starting temperature 2400 to 2600 K) at 19 to 21 K/ps, with its pressure corrected to DFT's, to 45% of their starting temperature, and then to 300 K in a few ps. VASP, in r²SCAN at one k-point, without spin, then relaxed each glass's atoms and volume at 0 K. So fast a quench leaves more disorder than a real glass has, and the composition may really crystallise or unmix.", "cell": "Number 3 of 6. One cell's values scatter about the glass's.", "atoms_in_the_cell": {"Cu": 38, "Ta": 62}, "structure": {"method": "A learned potential's quench, relaxed in r²SCAN by VASP.", "cubic_cell_side_angstrom": 11.684, "positions_angstrom": {"Cu": [[11.63, 3.0, 2.16], [1.22, 0.01, 4.64], [5.57, 1.56, 0.54], [3.34, 0.98, 1.46], [1.94, 1.6, 7.79], [0.18, 7.27, 3.26], [10.24, 3.45, 4.62], [11.18, 4.57, 6.59], [5.29, 10.98, 1.4], [5.9, 1.18, 9.79], [6.83, 10.99, 8.89], [2.98, 9.92, 5.09], [1.17, 3.67, 11.37], [5.81, 5.35, 11.63], [6.92, 3.09, 8.52], [1.55, 10.96, 6.86], [0.71, 2.3, 5.5], [7.39, 7.35, 11.44], [4.82, 8.47, 5.68], [2.73, 3.6, 9.43], [3.98, 6.53, 6.72], [11.29, 6.94, 1.01], [10.63, 4.59, 0.48], [2.69, 6.05, 8.64], [6.68, 9.49, 10.83], [8.99, 3.31, 2.23], [11.04, 2.58, 7.6], [8.25, 5.14, 0.66], [10.49, 5.16, 2.83], [11.39, 0.24, 7.88], [0.67, 4.45, 8.66], [9.64, 1.4, 6.12], [9.12, 9.11, 11.5], [5.08, 3.37, 10.41], [10.84, 10.98, 5.64], [1.78, 1.76, 3.11], [9.71, 6.83, 10.77], [3.31, 11.24, 3.2]], "Ta": [[7.24, 6.58, 6.82], [2.14, 7.74, 1.31], [5.06, 4.93, 8.33], [2.81, 8.77, 7.47], [9.51, 8.66, 6.49], [6.55, 6.73, 2.12], [2.88, 10.29, 0.53], [0.18, 9.25, 11.66], [5.25, 7.58, 9.07], [8.57, 3.93, 6.74], [9.06, 10.97, 7.65], [4.2, 11.24, 7.38], [5.7, 3.58, 5.66], [4.48, 10.28, 9.89], [9.91, 6.28, 8.13], [3.32, 5.69, 11.05], [2.72, 4.15, 6.56], [7.91, 5.15, 4.11], [7.34, 9.55, 1.93], [2.55, 7.04, 4.41], [6.15, 3.88, 2.49], [7.53, 2.88, 11.27], [8.35, 11.1, 4.63], [9.95, 10.88, 1.49], [7.41, 8.18, 4.41], [9.99, 6.47, 5.1], [0.97, 10.06, 2.7], [6.63, 0.93, 6.59], [6.72, 9.58, 6.85], [10.46, 11.17, 10.28], [7.88, 2.26, 4.42], [9.1, 7.28, 2.08], [5.62, 10.79, 4.53], [9.93, 3.99, 9.79], [5.27, 1.54, 3.33], [7.78, 0.88, 2.09], [7.56, 5.56, 9.57], [8.96, 1.57, 9.03], [0.82, 6.8, 7.1], [1.39, 5.14, 1.83], [0.57, 8.82, 5.42], [8.25, 8.45, 9.05], [3.37, 3.78, 3.8], [4.45, 2.28, 7.93], [10.04, 1.85, 0.26], [0.33, 1.87, 9.84], [3.42, 1.35, 5.43], [11.46, 8.88, 8.68], [3.25, 1.24, 10.57], [4.03, 5.92, 2.05], [2.44, 8.28, 10.16], [4.82, 8.12, 0.23], [0.86, 4.86, 4.55], [5.23, 6.09, 4.57], [10.11, 9.2, 3.68], [0.51, 6.26, 10.47], [7.83, 11.66, 11.26], [4.48, 8.67, 3.0], [3.62, 3.37, 0.93], [0.76, 0.53, 0.66], [1.62, 10.93, 9.59], [10.67, 0.95, 3.45]]}}, "density": {"method": "The volume that VASP's r²SCAN gave after the learned potential's quench.", "known_error": "Against 31 measured amorphous metals it was 3% high on average, and its root-mean-square error in a change was 9%.", "g_per_cm3": 14.2}, "resistivity": {"method": "Calculated by the Kubo–Greenwood formula, in r²SCAN without spin, by our plane-wave PAW DFT code, at 500 eV on a shifted 3×3×3 mesh. The formula's delta function is broadened to a half-width of 0.1 eV at 1/e of its height. The conductivity is averaged over the axes. The structure is VASP's relaxed one, with no thermal motion, so the temperature enters only by the Fermi function. Spin–orbit coupling, localisation beyond the cell, and a real sample's impurities, voids and surfaces are left out.", "known_error": "It narrowly missed our bar on 93 measured amorphous metals with under 40% of Mn, Fe and Co. It was about 10% low on average, and the root-mean-square error of the logarithm was 26% (32% among films), against 53% for one constant. By a split made afterwards, the 71 that are based on transition metals give 21% against 28%, with 83% of clearly different pairs in the right order, where our bar is 85%. All ten that measure over 300 µΩ cm came out at 0.4 to 0.7 of that. Only one of the 93 held nitrogen, and none was a boride or phosphide of an early transition metal.", "at_300_k_microohm_cm": 163.0, "at_other_broadenings_microohm_cm": {"0.05 eV": 176.0, "0.2 eV": 160.0, "0.4 eV": 155.0}, "notes_on_the_results": {"cautions": ["Among the checked alloys that were calculated at 100 to 200 µΩ cm, one constant did as well as this method (22%), so a small difference from another such alloy may not be real."]}}, "density_of_states": {"method": "Our sums over the same levels, in r²SCAN without spin, by our plane-wave PAW DFT code, each broadened by exp(−x²/s²) with s = 0.15 eV, and counting both spins.", "known_error": "It wasn't checked against measurements. A measured Sommerfeld coefficient is larger than the bare one, by the electrons' coupling to vibrations and spins.", "at_the_fermi_level_per_ev_and_atom": 0.69}, "run_times": ["r²SCAN ground state and Kubo–Greenwood sums in our DFT code (100 atoms): 431 s on 16 vCPUs (AMD EPYC)."]}